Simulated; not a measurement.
{"formula": "YMgAg2", "space_group": "Fm-3m", "property": "relaxed structure and formation energy", "method": {"name": "r²SCAN", "program": "dft", "known_error": "On alloys and other crystals with few anions or none in our tests, it missed measured formation enthalpies by 0.05 eV per atom and volumes by 1.5% on average. Its competing phases and elements may have used one too. Put on one zero, their energies agreed within 0.13 meV per atom in nine of ten, but about one magnetic run in fifty ended in another state."}, "notes": ["A learned potential took the relaxation's first steps, and DFT finished it. No distortion of lower symmetry was looked for, except any that an order of spins or orbitals brings, so the crystal may be unstable against one.", "The hull is built from a list of measured and predicted phases of these elements, in the same method. Most of those were relaxed by a learned potential and then loosely by DFT, which in a few left the potential's cell as it was.", "In our tests the cohesive energies of 22 transition metals missed by 0.4 eV per atom on average, and a compound carries its elements' errors in proportion.", "The states at the Fermi level are averaged over about 0.1 eV.", "The formation energy is relative to hcp Y (ferromagnetic in r²SCAN, unlike the real metal; the moments lower that metal by about 40 meV per Y atom), hcp Mg and fcc Ag.", "Our list of phases has no other structure of this formula, so none was compared.", "The relaxed crystal is itself among the listed phases, one from the Materials Project."], "values": {"formation_energy_eV_per_atom": -0.294, "energy_above_hull_meV_per_atom": 0, "cohesive_energy_eV_per_atom": 3.19, "band_gap_eV": 0.0, "states_at_fermi_level_per_eV_per_atom": 0.65, "unenhanced_sommerfeld_coefficient_mJ_per_K2_per_mol_of_atoms": 1.54, "density_g_per_cm3": 6.47, "volume_Å3_per_atom": 21.11, "magnetic_order": "none", "dimensions_of_bonding": 3, "is_polar": false, "nearest_neighbours_Å": {"Mg–Ag": 3.02, "Y–Ag": 3.02}, "neighbours": {"Y": "8 Ag at 3.02 Å and 6 Mg at 3.48 Å", "Mg": "8 Ag at 3.02 Å and 6 Y at 3.48 Å", "Ag": "4 Mg at 3.02 Å, 4 Y at 3.02 Å and 6 Ag at 3.48 Å"}, "lowest_mixture_of_other_formulas": [{"formula": "Y4Mg3Ag10", "space_group": "Cmce", "share_of_atoms": 0.607, "formation_energy_eV_per_atom": -0.298, "structure_is_by_analogy": true}, {"formula": "YMgAg", "space_group": "P-62m", "share_of_atoms": 0.321, "formation_energy_eV_per_atom": -0.284, "structure_is_from": "the Materials Project"}, {"formula": "MgAg", "space_group": "Pm-3m", "share_of_atoms": 0.071, "formation_energy_eV_per_atom": -0.211, "structure_is_from": "the Materials Project"}], "energy_above_that_mixture_meV_per_atom": -6}, "structure": {"cell": {"a": 6.964}, "sites": [["Y", "4a", 0, 0, 0], ["Mg", "4b", 0.5, 0.5, 0.5], ["Ag", "8c", 0.25, 0.25, 0.25]], "relaxed_in": "r²SCAN", "before_relaxation": {"source": "a calculated one from the Materials Project", "space_group": "Fm-3m", "cell": {"a": 6.959}, "sites": [["Y", "4a", 0, 0, 0], ["Mg", "4b", 0.5, 0.5, 0.5], ["Ag", "8c", 0.25, 0.25, 0.25]]}}, "notes_on_the_results": {"notes": ["No lower state came from starting with parallel or opposed spins."]}, "run_times": {"relaxation_and_ground_state": ["The learned potential PET-MAD, first guess at the structure, which DFT may not use (4 atoms): 12 s on 4 vCPUs (Intel Xeon).", "r²SCAN single point, 9 runs: from 5 s (4 atoms, 432 k-points, light settings) to 16 s (8 atoms, 256 k-points, spin-polarised, light settings) on 4 vCPUs (AMD EPYC), summing to 75 s.", "r²SCAN relaxation, 2 runs (4 atoms, 4 steps): 8 s (432 k-points) and 16 s (14×14×14 k-mesh) on 4 vCPUs (AMD EPYC).", "r²SCAN single point with band energies (4 atoms, 8×8×8 k-mesh, bands at 96 k-points): 7 s on 4 vCPUs (AMD EPYC).", "Together these used 7.9 vCPU-minutes."]}}